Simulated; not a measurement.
{"material": "Cd(0001) on VB(101) (CrB structure)", "family": "metal films on borides", "design": {"metal": "Cd(0001)", "substrate": "VB(101)"}, "interface": "Cd(0001) on VB(101) (CrB structure)", "metal_structure": "hcp", "model": "A clean film on a clean face, at 0 K. It is strained to a common cell with at least six of its atoms to a layer, and never to a smaller one or a multiple of that, even where the two lattices match, so it usually meets the face at many different sites. The work of adhesion is the work to part them, or twice the metal's surface energy if that is less. The contact angle follows from it by the Young–Dupré equation.", "method": "r²SCAN+rVV10 with PAW at 450 eV, in the DFT code. The learned potential PET-MAD searched for the face's reconstruction and the film's placing, and DFT relaxed the lowest that it found, with the ceramic's lower half held and the film's outer layers rigid. There is no dipole correction. Each material's crystal and surface energy, and an insulator's band edges, were calculated once beforehand, and aren't among this design's timed runs.", "check_against_measurements": {"summary": "The work of adhesion was compared with published wetting, mostly read at second hand (Samsonov 1973, Passerone 2006 and 2007, and others). Nearly all is of liquid drops, whose works were divided by 0.78, the median ratio of the liquids' measured tensions to the calculated surface energies. On 18 pairs, changes were 1.21 J/m² off, against 1.36 for predicting none. All 18 were calculated to wet fully, though 13 were measured at over 90°, perhaps on oxidised faces. Each value is then twice the metal's surface energy, whatever the substrate. With one disputed pair, Cu on TiB₂, the method is no better than predicting no change. The height is unchecked. Those pairs are all on TiB₂, ZrB₂ and HfB₂, so the other borides are unchecked, as are films of Sb, Bi and compounds.", "properties": {"work of adhesion": {"bar": "missed, with an error in a change of 1.21 J/m² where at most 0.45 was allowed, and 55% of signs right where 80% were needed", "least_change_taken_as_resolved": "1.3 J/m²"}}}, "work_of_adhesion_J_per_m2": 0.92, "work_to_part_J_per_m2": 1.81, "work_to_part_before_sides_relax_J_per_m2": 2.1, "work_to_part_by_PET_MAD_J_per_m2": 1.52, "given_back_as_sides_relax_J_per_m2": {"film": 0.25, "ceramic": 0.04}, "contact_angle_degrees": 0, "metal_surface_energy_J_per_m2": 0.46, "ceramic_surface_energy_mean_of_both_faces_J_per_m2": 3.91, "first_layer_above_highest_ceramic_atom_angstrom": 2.08, "first_layer_to_nearest_ceramic_atom": {"Cd–V": {"least_angstrom": 2.78, "mean_angstrom": 2.92, "film_atoms": 9, "film_atoms_near_the_least": 9, "near_means_within_angstrom": 0.35}, "Cd–B": {"least_angstrom": 2.34, "mean_angstrom": 2.72, "film_atoms": 9, "film_atoms_near_the_least": 5, "near_means_within_angstrom": 0.35}}, "in_the_top_angstrom_of_a_cell_of_the_bare_face": "4 B and 2 V", "area_angstrom2": 67.6, "film_principal_strains": [0.0363, -0.0505], "angle_as_laid_between_film_shortest_in_plane_bond_and_face_shortest_repeat_degrees": 0.0, "k_mesh": [4, 3, 1], "crystals": ["VB is indexed in Cmcm, with a = 3.025 Å, b = 7.993 Å, c = 2.954 Å, as DFT relaxed it. It started from the Crystallography Open Database's entry 2107291, which PET-MAD relaxed first."], "structure_relaxed_by_PET_MAD": {"cell_angstrom": [[-8.457, 0.0, 0.0], [-4.228, -7.993, 0.0], [0.0, 0.0, 29.084]], "elements": ["V", "V", "V", "V", "B", "B", "B", "B", "V", "V", "V", "V", "B", "B", "B", "B", "V", "V", "V", "V", "B", "B", "B", "B", "V", "V", "V", "V", "B", "B", "B", "B", "V", "V", "B", "B", "V", "V", "B", "B", "V", "V", "V", "V", "B", "B", "B", "B", "V", "V", "V", "V", "B", "B", "B", "B", "V", "V", "V", "V", "B", "B", "B", "B", "Cd", "Cd", "Cd", "Cd", "Cd", "Cd", "Cd", "Cd", "Cd", "Cd", "Cd", "Cd", "Cd", "Cd", "Cd", "Cd", "Cd", "Cd", "Cd", "Cd", "Cd", "Cd", "Cd", "Cd", "Cd", "Cd", "Cd", "Cd", "Cd", "Cd", "Cd", "Cd", "Cd", "Cd", "Cd", "Cd"], "positions_angstrom": [[-7.904, -2.786, 5.536], [-3.676, -2.786, 5.536], [-5.79, -1.212, 5.536], [-1.561, -1.212, 5.536], [-7.862, -0.554, 5.5], [-3.634, -0.554, 5.5], [-5.748, -3.444, 5.5], [-9.977, -3.444, 5.5], [-6.819, -6.838, 6.544], [-11.048, -6.838, 6.544], [-4.705, -5.153, 6.545], [-8.934, -5.153, 6.545], [-6.813, -4.53, 6.384], [-2.584, -4.53, 6.384], [-4.698, -7.461, 6.384], [-8.927, -7.461, 6.384], [-5.725, -2.806, 7.592], [-1.497, -2.806, 7.592], [-7.839, -1.191, 7.592], [-3.611, -1.191, 7.592], [-5.718, -0.486, 7.57], [-1.49, -0.486, 7.57], [-7.833, -3.511, 7.57], [-3.604, -3.511, 7.57], [-4.645, -6.813, 8.627], [-8.873, -6.813, 8.627], [-6.759, -5.177, 8.627], [-10.987, -5.177, 8.627], [-4.645, -4.499, 8.627], [-8.873, -4.499, 8.627], [-6.759, -7.491, 8.627], [-10.987, -7.491, 8.627], [-7.788, -2.818, 9.723], [-3.558, -2.811, 9.712], [-7.787, -0.503, 9.7], [-3.557, -0.5, 9.706], [-5.672, -1.185, 9.714], [-1.446, -1.178, 9.718], [-5.676, -3.498, 9.705], [-9.897, -3.49, 9.706], [-6.706, -6.806, 10.747], [-10.932, -6.804, 10.737], [-4.591, -5.187, 10.731], [-8.818, -5.182, 10.755], [-6.714, -4.5, 10.772], [-2.475, -4.487, 10.749], [-4.594, -7.496, 10.757], [-8.822, -7.491, 10.759], [-5.622, -2.847, 11.794], [-9.844, -2.82, 11.818], [-7.734, -1.17, 11.785], [-3.512, -1.157, 11.806], [-5.636, -0.496, 11.861], [-1.39, -0.488, 11.893], [-7.734, -3.502, 11.912], [-3.505, -3.485, 11.864], [-4.531, -6.762, 12.829], [-8.772, -6.813, 12.846], [-6.642, -5.199, 12.896], [-10.885, -5.183, 12.811], [-4.551, -4.549, 12.756], [-8.78, -4.555, 12.849], [-6.661, -7.426, 12.813], [-10.913, -7.416, 12.811], [-19.72, -11.386, 15.313], [-18.327, -9.224, 14.225], [-21.069, -13.884, 15.461], [-16.951, -11.826, 14.974], [-15.693, -8.793, 14.811], [-18.266, -14.44, 15.488], [-22.632, -11.424, 14.821], [-21.253, -9.005, 14.557], [-23.782, -14.612, 15.267], [-19.71, -14.229, 18.127], [-18.306, -11.516, 18.042], [-16.901, -8.907, 17.973], [-16.878, -14.274, 18.126], [-15.512, -11.592, 17.659], [-14.095, -8.938, 17.537], [-22.542, -14.251, 18.044], [-21.164, -11.51, 17.982], [-19.675, -8.922, 17.342], [-19.693, -12.287, 20.799], [-18.284, -9.622, 20.799], [-21.103, -14.951, 20.799], [-16.874, -12.287, 20.799], [-15.465, -9.622, 20.799], [-18.284, -14.951, 20.799], [-22.512, -12.287, 20.799], [-21.103, -9.622, 20.799], [-23.922, -14.951, 20.799], [-19.693, -14.063, 23.584], [-18.284, -11.399, 23.584], [-16.874, -8.734, 23.584], [-16.874, -14.063, 23.584], [-15.465, -11.399, 23.584], [-14.055, -8.734, 23.584], [-22.512, -14.063, 23.584], [-21.103, -11.399, 23.584], [-19.693, -8.734, 23.584]]}, "structure_relaxed_by_DFT": {"cell_angstrom": [[-8.457, 0.0, 0.0], [-4.228, -7.993, 0.0], [0.0, 0.0, 29.084]], "elements": ["V", "V", "V", "V", "B", "B", "B", "B", "V", "V", "V", "V", "B", "B", "B", "B", "V", "V", "V", "V", "B", "B", "B", "B", "V", "V", "V", "V", "B", "B", "B", "B", "V", "V", "B", "B", "V", "V", "B", "B", "V", "V", "V", "V", "B", "B", "B", "B", "V", "V", "V", "V", "B", "B", "B", "B", "V", "V", "V", "V", "B", "B", "B", "B", "Cd", "Cd", "Cd", "Cd", "Cd", "Cd", "Cd", "Cd", "Cd", "Cd", "Cd", "Cd", "Cd", "Cd", "Cd", "Cd", "Cd", "Cd", "Cd", "Cd", "Cd", "Cd", "Cd", "Cd", "Cd", "Cd", "Cd", "Cd", "Cd", "Cd", "Cd", "Cd", "Cd", "Cd", "Cd", "Cd"], "positions_angstrom": [[-7.904, -2.786, 5.536], [-3.676, -2.786, 5.536], [-5.79, -1.212, 5.536], [-1.561, -1.212, 5.536], [-7.862, -0.554, 5.5], [-3.634, -0.554, 5.5], [-5.748, -3.444, 5.5], [-9.977, -3.444, 5.5], [-6.819, -6.838, 6.544], [-11.048, -6.838, 6.544], [-4.705, -5.153, 6.545], [-8.934, -5.153, 6.545], [-6.813, -4.53, 6.384], [-2.584, -4.53, 6.384], [-4.698, -7.461, 6.384], [-8.927, -7.461, 6.384], [-5.725, -2.806, 7.592], [-1.497, -2.806, 7.592], [-7.839, -1.191, 7.592], [-3.611, -1.191, 7.592], [-5.718, -0.486, 7.57], [-1.49, -0.486, 7.57], [-7.833, -3.511, 7.57], [-3.604, -3.511, 7.57], [-4.645, -6.813, 8.627], [-8.873, -6.813, 8.627], [-6.759, -5.177, 8.627], [-10.987, -5.177, 8.627], [-4.645, -4.499, 8.627], [-8.873, -4.499, 8.627], [-6.759, -7.491, 8.627], [-10.987, -7.491, 8.627], [-7.79, -2.822, 9.714], [-3.561, -2.814, 9.702], [-7.789, -0.499, 9.702], [-3.559, -0.496, 9.708], [-5.674, -1.179, 9.709], [-1.448, -1.174, 9.709], [-5.677, -3.501, 9.706], [-9.9, -3.493, 9.704], [-6.706, -6.8, 10.73], [-10.933, -6.799, 10.726], [-4.591, -5.19, 10.714], [-8.818, -5.181, 10.738], [-6.716, -4.496, 10.77], [-2.479, -4.482, 10.743], [-4.598, -7.5, 10.75], [-8.824, -7.492, 10.757], [-5.627, -2.848, 11.789], [-9.847, -2.83, 11.797], [-7.736, -1.161, 11.778], [-3.514, -1.149, 11.799], [-5.639, -0.505, 11.879], [-1.391, -0.511, 11.916], [-7.735, -3.481, 11.932], [-3.506, -3.464, 11.88], [-4.533, -6.753, 12.807], [-8.769, -6.811, 12.834], [-6.642, -5.203, 12.876], [-10.886, -5.166, 12.801], [-4.551, -4.556, 12.741], [-8.776, -4.549, 12.849], [-6.656, -7.416, 12.808], [-10.912, -7.4, 12.807], [-19.725, -11.364, 15.165], [-18.302, -9.184, 14.24], [-21.078, -13.838, 15.416], [-16.938, -11.799, 14.937], [-15.68, -8.755, 14.834], [-18.274, -14.39, 15.44], [-22.652, -11.392, 14.83], [-21.254, -8.975, 14.544], [-23.791, -14.591, 15.228], [-19.704, -14.305, 18.087], [-18.31, -11.589, 17.965], [-16.89, -8.975, 18.093], [-16.868, -14.354, 18.092], [-15.515, -11.644, 17.74], [-14.095, -8.99, 17.478], [-22.53, -14.318, 17.991], [-21.15, -11.576, 17.873], [-19.644, -8.973, 17.27], [-19.707, -12.282, 20.756], [-18.297, -9.617, 20.756], [-21.116, -14.946, 20.756], [-16.888, -12.282, 20.756], [-15.478, -9.617, 20.756], [-18.297, -14.946, 20.756], [-22.526, -12.282, 20.756], [-21.116, -9.617, 20.756], [-23.935, -14.946, 20.756], [-19.707, -14.058, 23.542], [-18.297, -11.394, 23.542], [-16.888, -8.729, 23.542], [-16.888, -14.058, 23.542], [-15.478, -11.394, 23.542], [-14.069, -8.729, 23.542], [-22.526, -14.058, 23.542], [-21.116, -11.394, 23.542], [-19.707, -8.729, 23.542]]}, "work_of_adhesion_is_capped": "The calculated work to part is larger than the metal's own work of cohesion, so the work of adhesion is the latter. The work to part is the interface's, and a margin of under about 0.1 J/m² doesn't settle which would break first.", "run_times": ["search of a film's placings with PET-MAD (100 atoms): 60 s on 16 vCPUs (AMD EPYC).", "r²SCAN+rVV10 relaxation of a slab, 5 runs (36 to 100 atoms): 62 to 386 s each on 16 vCPUs (AMD EPYC, Intel Xeon)."]}